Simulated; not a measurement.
{"material": "amorphous SiO₂/largely crystalline HfO₂ with an oxide layer of 75% Y and 25% Rb", "family": "dipole layers between amorphous silica and largely crystalline hafnia", "design": {"dopant": "Y", "codopant": "Rb", "share": 25}, "added_cations_1e14_per_cm2": {"Rb": 1.81, "Y": 5.44}, "method": "Learned potentials made this structure. NEP89 quenched the two films, and PET-MAD relaxed them, and then, with every mass set to 25 u, melted the middle of the stack at 5000 K, held it at 3200 K for 4.5 ps, cooled it to 1400 K in 9 ps and then to 100 K, and relaxed it. r²SCAN at 500 eV (PAW, Γ point, dipole correction) then relaxed it for up to 12 steps, towards 0.12 eV/Å. Atoms tagged 0 stayed where the potentials put them, and those tagged 2 moved as one body. The undoped stacks' and crystalline oxides' values were calculated beforehand in the DFT code, with the same PAW files. A threshold shift is the vacuum step of a blank, which is the same stack with a layer of HfO₂, less this stack's.", "check_against_measurements": "This method missed its check: for six elements, differences between mean shifts were 0.32 V off, where 0.25 was allowed and predicting no change gives 0.44. That supports a large change's direction, and not its size. The other quantities are unchecked. No measured shift was compared for Rb. Measured with Y alone, in other stacks: −0.14 V for 0.1 nm of its oxide, and −0.22 V for 0.7 nm (Zheng et al., IEEE Transactions on Electron Devices, 2022).", "limits": "There is no silicon channel, gate metal or fixed charge, and the layer was put at the interface by hand. The potentials have no explicit long-range electrostatics. PET-MAD's energies favour large dipoles more than r²SCAN's do, so it probably exaggerates differences between layers. The slab's free faces can set its gap. The melt's height is fixed by an assumed volume for each oxide, which the added thickness mostly repeats.", "note": "This is one small glass. Its step scatters from glass to glass by 0.6 to 1.2 V, depending on the layer, so only the mean of many is a prediction. A state's shares are as the DFT code divides it among the atoms, and another division would give other shares.", "zero_of_the_shifts": "The blank only adds HfO₂ to HfO₂, which should shift nothing, yet its vacuum step lies 0.26 ± 0.05 V from that of the stack with no layer, for an unknown cause. So the zero of these shifts is unsure by about that much, and those from the blank were mostly more negative than the measured ones.", "threshold_shift_of_all_cells_V": {"mean": -1.014, "standard_error": 0.09, "cells": 125, "mean_from_the_stack_with_no_layer": -0.749}, "r2SCAN": {"vacuum_step_hafnia_less_silica_eV": -0.482, "slab_gap_eV": 4.379, "highest_filled_state_shares": {"O": 0.94, "Si": 0.0, "Hf": 0.03, "Y": 0.02, "Rb": 0.02}, "lowest_empty_state_shares": {"O": 0.64, "Si": 0.22, "Hf": 0.06, "Y": 0.06, "Rb": 0.02}, "threshold_shift_V": -1.144, "largest_force_left_eV_per_angstrom": 0.044, "dopants": {"Rb": {"effective_coordination_number": 6.83, "oxygen_bond_angstrom": 2.937, "share_of_its_oxygens_on_Si": 0.5, "share_of_its_oxygens_on_Hf": 0.5}, "Y": {"effective_coordination_number": 5.11, "oxygen_bond_angstrom": 2.26, "share_of_its_oxygens_on_Si": 0.5, "share_of_its_oxygens_on_Hf": 0.45}}, "Si_O_Si_bridges": 43, "oxygens_on_one_Si": 10, "O_O_bonds": 0}, "structure_from_the_learned_potentials": {"cell_angstrom": [10.5, 10.5, 28.0], "elements": "O Si O O O O O O O O O O O Si Si Si O O Si Si O O O O Si Si O Si Si O Si O Si O O O O Si O Si Si O O O Si O O O O O Si O O O O O O O Si O Si O Si O O Si Si Si Si O O O O Hf O O O Hf O O O Hf O O Hf O O Hf Hf O O Hf O O O O Hf O O O O Hf Hf O Hf O Hf Hf O Hf O O O Hf O O Hf O O Hf O O O Hf Hf O Hf O O O O Hf Hf O O Hf O O O O O Hf O O Y O O O Y O O Y Rb Y O Y O O Rb O O Y", "tags": "100110001110111100110010000011100110110001111101011010011110000111001100121121222111221122211111122121222221211212221121221121112212211221112221111111111111111111", "positions_angstrom": [[9.311, 9.264, 12.362], [8.002, 7.991, 5.887], [7.133, 3.147, 7.258], [7.753, 6.638, 9.453], [2.42, 6.013, 10.83], [8.863, 3.274, 5.35], [6.727, 7.056, 5.5], [1.797, 2.548, 8.337], [0.087, 7.048, 11.54], [3.695, 3.395, 12.828], [5.059, 5.873, 9.968], [3.029, 1.208, 6.423], [1.205, 9.419, 11.235], [6.369, 0.775, 11.196], [8.332, 2.733, 10.674], [4.457, 4.031, 14.166], [7.755, 9.486, 5.225], [6.931, 1.698, 5.001], [3.763, 2.652, 11.389], [4.816, 9.012, 12.263], [6.109, 5.636, 7.633], [7.339, 0.576, 7.361], [9.906, 2.845, 10.199], [2.779, 5.827, 8.239], [5.842, 5.8, 6.046], [6.678, 1.872, 8.128], [9.803, 2.257, 7.806], [6.895, 0.259, 5.803], [5.044, 9.362, 9.309], [2.104, 7.078, 13.265], [1.406, 6.195, 12.128], [10.271, 7.116, 8.018], [10.006, 3.238, 6.487], [4.287, 8.979, 10.678], [5.221, 1.932, 11.316], [5.298, 10.439, 5.805], [3.571, 3.772, 10.182], [9.868, 0.114, 13.18], [10.113, 4.796, 6.933], [2.876, 5.554, 6.639], [8.895, 7.682, 8.676], [7.249, 2.384, 9.511], [7.877, 1.369, 11.556], [6.146, 0.012, 9.734], [10.295, 8.584, 11.187], [0.422, 9.832, 14.18], [8.03, 8.326, 7.472], [2.641, 1.457, 11.219], [1.516, 6.285, 6.054], [6.105, 10.084, 12.259], [1.304, 0.553, 11.106], [4.183, 9.732, 7.971], [8.969, 0.866, 14.248], [0.881, 2.665, 5.838], [4.234, 6.1, 5.915], [9.404, 8.682, 9.834], [3.703, 9.671, 13.179], [5.448, 7.577, 12.724], [3.417, 5.356, 9.76], [3.01, 3.944, 6.445], [10.464, 6.344, 6.594], [6.355, 4.455, 5.231], [4.367, 0.51, 7.008], [7.936, 4.076, 11.4], [0.674, 0.707, 9.621], [6.17, 6.542, 8.934], [2.219, 2.569, 6.757], [7.271, 3.165, 5.645], [0.332, 2.152, 9.021], [5.753, 8.051, 8.727], [9.401, 7.14, 5.588], [5.075, 1.674, 7.911], [7.668, 9.911, 19.055], [9.347, 10.017, 22.571], [0.616, 9.877, 19.016], [9.335, 1.839, 17.353], [5.846, 8.554, 21.178], [9.326, 5.807, 18.886], [2.346, 0.777, 20.991], [2.347, 3.302, 21.179], [7.597, 0.811, 22.947], [7.612, 8.456, 17.565], [3.758, 5.386, 14.742], [1.755, 9.853, 16.667], [7.596, 7.435, 21.467], [4.095, 6.061, 22.939], [2.414, 7.328, 17.516], [4.169, 3.148, 17.436], [2.347, 10.019, 22.572], [4.098, 8.869, 22.999], [9.345, 0.771, 20.988], [5.807, 0.517, 18.866], [7.616, 1.907, 19.37], [9.259, 7.154, 17.381], [2.275, 4.561, 17.157], [9.424, 9.685, 17.071], [7.613, 3.207, 17.826], [4.097, 0.811, 22.942], [2.347, 8.552, 21.18], [5.874, 9.616, 17.391], [5.847, 6.028, 20.986], [2.381, 5.815, 18.857], [4.096, 2.186, 21.472], [9.346, 3.297, 21.183], [5.847, 4.77, 22.568], [7.594, 3.621, 22.997], [4.095, 7.438, 21.469], [0.615, 3.315, 17.627], [7.596, 8.869, 22.994], [4.249, 8.326, 17.579], [4.12, 1.911, 19.266], [0.598, 3.618, 22.997], [7.594, 4.612, 19.264], [5.848, 10.02, 22.571], [9.348, 8.548, 21.179], [0.594, 6.059, 22.947], [9.372, 0.479, 18.891], [4.201, 7.126, 19.333], [9.35, 6.021, 20.986], [2.275, 0.585, 18.834], [2.341, 6.026, 20.989], [4.097, 3.62, 22.997], [0.568, 1.947, 19.314], [0.552, 8.315, 17.512], [0.596, 7.432, 21.473], [0.62, 4.724, 19.102], [5.864, 5.724, 18.878], [3.906, 9.902, 18.852], [0.597, 8.868, 22.999], [7.596, 6.062, 22.939], [5.888, 7.028, 17.304], [2.346, 4.77, 22.57], [7.595, 2.184, 21.473], [0.548, 7.192, 19.298], [4.095, 4.618, 18.921], [0.597, 2.183, 21.471], [5.846, 3.303, 21.177], [7.556, 7.165, 19.305], [6.007, 4.363, 17.262], [2.319, 1.962, 17.379], [5.849, 0.777, 20.99], [9.347, 4.769, 22.571], [0.594, 0.809, 22.943], [5.932, 1.875, 17.398], [0.171, 0.864, 15.814], [7.977, 6.425, 13.639], [0.243, 1.093, 12.223], [0.612, 7.311, 15.552], [9.211, 7.891, 14.51], [0.874, 4.903, 12.912], [4.39, 2.959, 15.374], [6.809, 5.766, 12.042], [5.965, 0.464, 14.928], [1.604, 5.273, 14.99], [9.261, 4.377, 17.357], [5.779, 6.818, 14.918], [4.232, 8.22, 15.587], [7.407, 8.317, 15.525], [8.935, 3.687, 13.977], [0.596, 3.126, 15.597], [5.902, 4.637, 13.694], [2.365, 8.739, 14.586]]}, "structure_after_r2SCAN": {"cell_angstrom": [10.5, 10.5, 28.0], "elements": "O Si O O O O O O O O O O O Si Si Si O O Si Si O O O O Si Si O Si Si O Si O Si O O O O Si O Si Si O O O Si O O O O O Si O O O O O O O Si O Si O Si O O Si Si Si Si O O O O Hf O O O Hf O O O Hf O O Hf O O Hf Hf O O Hf O O O O Hf O O O O Hf Hf O Hf O Hf Hf O Hf O O O Hf O O Hf O O Hf O O O Hf Hf O Hf O O O O Hf Hf O O Hf O O O O O Hf O O Y O O O Y O O Y Rb Y O Y O O Rb O O Y", "tags": "100110001110111100110010000011100110110001111101011010011110000111001100121121222111221122211111122121222221211212221121221121112212211221112221111111111111111111", "positions_angstrom": [[9.399, 9.209, 12.378], [8.002, 7.991, 5.887], [7.133, 3.147, 7.258], [7.759, 6.637, 9.446], [2.434, 5.937, 10.829], [8.863, 3.274, 5.35], [6.727, 7.056, 5.5], [1.797, 2.548, 8.337], [0.121, 6.999, 11.482], [3.765, 3.362, 12.818], [5.058, 5.86, 9.959], [3.029, 1.208, 6.423], [1.255, 9.372, 11.168], [6.401, 0.728, 11.182], [8.351, 2.699, 10.675], [4.535, 4.008, 14.155], [7.755, 9.486, 5.225], [6.931, 1.698, 5.001], [3.813, 2.619, 11.376], [4.864, 8.961, 12.258], [6.109, 5.636, 7.633], [7.339, 0.576, 7.361], [9.928, 2.813, 10.206], [2.779, 5.827, 8.239], [5.842, 5.8, 6.046], [6.678, 1.872, 8.128], [9.803, 2.257, 7.806], [6.895, 0.259, 5.803], [5.054, 9.34, 9.3], [2.131, 7.075, 13.22], [1.427, 6.162, 12.119], [10.271, 7.116, 8.018], [10.006, 3.238, 6.487], [4.321, 8.934, 10.675], [5.265, 1.89, 11.304], [5.298, 10.439, 5.805], [3.624, 3.733, 10.163], [9.975, 0.046, 13.197], [10.113, 4.796, 6.933], [2.876, 5.554, 6.639], [8.895, 7.682, 8.676], [7.268, 2.38, 9.503], [7.909, 1.322, 11.525], [6.165, -0.015, 9.713], [10.342, 8.545, 11.168], [0.527, 9.768, 14.19], [8.03, 8.326, 7.472], [2.692, 1.424, 11.182], [1.516, 6.285, 6.054], [6.15, 10.034, 12.237], [1.359, 0.509, 11.073], [4.183, 9.732, 7.971], [9.083, 0.821, 14.254], [0.881, 2.665, 5.838], [4.234, 6.1, 5.915], [9.404, 8.674, 9.841], [3.756, 9.622, 13.177], [5.513, 7.536, 12.717], [3.438, 5.32, 9.752], [3.01, 3.944, 6.445], [10.464, 6.344, 6.594], [6.355, 4.455, 5.231], [4.367, 0.51, 7.008], [7.969, 4.035, 11.417], [0.699, 0.688, 9.6], [6.172, 6.532, 8.942], [2.219, 2.569, 6.757], [7.271, 3.165, 5.645], [0.339, 2.136, 9.018], [5.752, 8.033, 8.695], [9.401, 7.14, 5.588], [5.075, 1.674, 7.911], [7.791, 9.89, 19.072], [9.466, 9.993, 22.583], [0.742, 9.862, 19.026], [9.466, 1.82, 17.366], [5.966, 8.53, 21.19], [9.439, 5.79, 18.896], [2.466, 0.753, 21.003], [2.466, 3.278, 21.191], [7.716, 0.787, 22.959], [7.728, 8.44, 17.59], [3.82, 5.362, 14.703], [1.855, 9.813, 16.644], [7.715, 7.411, 21.479], [4.214, 6.038, 22.951], [2.532, 7.322, 17.543], [4.276, 3.134, 17.452], [2.466, 9.995, 22.584], [4.217, 8.845, 23.011], [9.464, 0.747, 21.0], [5.928, 0.505, 18.877], [7.733, 1.882, 19.373], [9.375, 7.133, 17.374], [2.388, 4.54, 17.173], [9.542, 9.664, 17.086], [7.728, 3.192, 17.843], [4.216, 0.787, 22.954], [2.466, 8.528, 21.192], [5.995, 9.597, 17.417], [5.966, 6.004, 20.998], [2.495, 5.797, 18.869], [4.216, 2.162, 21.484], [9.466, 3.273, 21.195], [5.966, 4.747, 22.58], [7.713, 3.597, 23.01], [4.214, 7.414, 21.481], [0.728, 3.294, 17.649], [7.715, 8.845, 23.006], [4.372, 8.307, 17.6], [4.237, 1.896, 19.269], [0.717, 3.594, 23.01], [7.71, 4.588, 19.276], [5.967, 9.996, 22.583], [9.467, 8.524, 21.192], [0.713, 6.035, 22.96], [9.49, 0.458, 18.908], [4.327, 7.105, 19.341], [9.469, 5.997, 20.999], [2.395, 0.572, 18.863], [2.46, 6.002, 21.001], [4.216, 3.597, 23.009], [0.685, 1.93, 19.325], [0.669, 8.294, 17.532], [0.715, 7.408, 21.485], [0.735, 4.706, 19.114], [5.978, 5.702, 18.894], [4.016, 9.889, 18.854], [0.716, 8.844, 23.011], [7.715, 6.038, 22.951], [6.003, 7.005, 17.312], [2.465, 4.746, 22.583], [7.715, 2.16, 21.485], [0.655, 7.174, 19.304], [4.205, 4.598, 18.93], [0.716, 2.159, 21.484], [5.966, 3.279, 21.189], [7.673, 7.143, 19.307], [6.115, 4.346, 17.277], [2.425, 1.93, 17.384], [5.968, 0.753, 21.002], [9.466, 4.745, 22.583], [0.714, 0.785, 22.955], [6.048, 1.854, 17.401], [0.296, 0.832, 15.826], [8.06, 6.399, 13.673], [0.325, 1.027, 12.222], [0.738, 7.243, 15.574], [9.326, 7.833, 14.577], [0.897, 4.88, 12.92], [4.473, 2.944, 15.374], [6.9, 5.755, 12.076], [6.063, 0.427, 14.924], [1.676, 5.204, 14.992], [9.378, 4.362, 17.372], [5.895, 6.799, 14.949], [4.356, 8.198, 15.603], [7.515, 8.297, 15.546], [9.001, 3.624, 13.99], [0.7, 3.104, 15.604], [5.99, 4.602, 13.706], [2.468, 8.666, 14.619]]}, "run_times": ["melt and quench of 2 cells with the learned potential PET-MAD, 64 runs (162 atoms): 2,376 to 4,956 s each on 4 vCPUs (AMD EPYC, Intel Xeon).", "r²SCAN relaxation, 126 runs (162 atoms): 130 to 880 s each on 16 vCPUs (AMD EPYC, Intel Xeon).", "HSE06 single point, 4 runs (162 atoms): 788 to 1,684 s each on 16 vCPUs (Intel Xeon)."]}